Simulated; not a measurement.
{"material": "amorphous SiO₂/largely crystalline HfO₂ with an oxide layer of 75% U and 25% B", "family": "dipole layers between amorphous silica and largely crystalline hafnia", "design": {"dopant": "U", "codopant": "B", "share": 25}, "added_cations_1e14_per_cm2": {"B": 1.81, "U": 5.44}, "method": "Learned potentials made this structure. NEP89 quenched the two films, and PET-MAD relaxed them, and then, with every mass set to 25 u, melted the middle of the stack at 5000 K, held it at 3200 K for 4.5 ps, cooled it to 1400 K in 9 ps and then to 100 K, and relaxed it. r²SCAN at 500 eV (PAW, Γ point, dipole correction) then relaxed it for up to 12 steps, towards 0.12 eV/Å. Atoms tagged 0 stayed where the potentials put them, and those tagged 2 moved as one body. The undoped stacks' and crystalline oxides' values were calculated beforehand in the DFT code, with the same PAW files. A threshold shift is the vacuum step of a blank, which is the same stack with a layer of HfO₂, less this stack's.", "check_against_measurements": "This method missed its check: for six elements, differences between mean shifts were 0.32 V off, where 0.25 was allowed and predicting no change gives 0.44. That supports a large change's direction, and not its size. The other quantities are unchecked. No measured shift was compared for B. No measured shift was compared for U.", "limits": "There is no silicon channel, gate metal or fixed charge, and the layer was put at the interface by hand. The potentials have no explicit long-range electrostatics. PET-MAD's energies favour large dipoles more than r²SCAN's do, so it probably exaggerates differences between layers. The slab's free faces can set its gap. The melt's height is fixed by an assumed volume for each oxide, which the added thickness mostly repeats.", "note": "This is one small glass. Its step scatters from glass to glass by 0.6 to 1.2 V, depending on the layer, so only the mean of many is a prediction. A state's shares are as the DFT code divides it among the atoms, and another division would give other shares.", "zero_of_the_shifts": "The blank only adds HfO₂ to HfO₂, which should shift nothing, yet its vacuum step lies 0.26 ± 0.05 V from that of the stack with no layer, for an unknown cause. So the zero of these shifts is unsure by about that much, and those from the blank were mostly more negative than the measured ones.", "threshold_shift_of_all_cells_V": {"mean": -0.336, "standard_error": 0.064, "cells": 117, "mean_from_the_stack_with_no_layer": -0.076}, "r2SCAN": {"vacuum_step_hafnia_less_silica_eV": -2.206, "slab_gap_eV": 1.26, "highest_filled_state_shares": {"Si": 0.02, "O": 0.86, "Hf": 0.01, "U": 0.1, "B": 0.0}, "lowest_empty_state_shares": {"Si": 0.0, "O": 0.09, "Hf": 0.0, "U": 0.9, "B": 0.0}, "threshold_shift_V": -0.099, "largest_force_left_eV_per_angstrom": 0.111, "dopants": {"B": {"effective_coordination_number": 3.0, "oxygen_bond_angstrom": 1.371, "share_of_its_oxygens_on_Si": 0.33, "share_of_its_oxygens_on_Hf": 0.5}, "U": {"effective_coordination_number": 3.95, "oxygen_bond_angstrom": 1.975, "share_of_its_oxygens_on_Si": 0.21, "share_of_its_oxygens_on_Hf": 0.61}}, "Si_O_Si_bridges": 41, "oxygens_on_one_Si": 14, "O_O_bonds": 0}, "structure_from_the_learned_potentials": {"cell_angstrom": [10.5, 10.5, 30.0], "elements": "Si O Si Si Si O O Si O O Si O O O O O Si O Si O O O O Si O Si Si O O O O Si O O O Si Si Si O O O Si Si Si Si O Si O O O O O O Si O O Si O O O O O O O O O Si O O Si O O Hf Hf O O O O Hf O Hf O O O O O O O Hf O O O O Hf Hf O O O Hf Hf O O Hf Hf O O O Hf O O O O O O O Hf Hf O Hf O O O O O O O O Hf O Hf O Hf Hf O O Hf O Hf O Hf O Hf Hf O U O O U O O O O U O B U O O O O U O O O B O O O O O U O O", "tags": "00010100000110000111010101100011010000111011011010101100001101001110101121222121112211121121222212212221221122112221221111221112121121122122111111111111111111111111111111111", "positions_angstrom": [[4.517, 4.554, 6.145], [3.075, 4.313, 6.838], [4.161, 9.939, 6.162], [2.293, 0.358, 13.789], [8.043, 7.101, 6.228], [4.291, 0.554, 10.199], [4.951, 3.144, 5.489], [3.866, 0.668, 8.643], [1.1, 3.578, 8.505], [8.564, 9.489, 8.594], [5.426, 1.963, 6.506], [10.27, 6.29, 10.802], [0.142, 7.857, 12.954], [9.339, 2.092, 8.233], [1.422, 2.11, 6.398], [8.844, 5.83, 5.631], [1.598, 0.598, 6.978], [6.3, 6.414, 16.5], [4.122, 0.114, 11.761], [7.774, 0.403, 10.872], [9.036, 8.365, 6.29], [2.856, 6.591, 12.183], [6.899, 2.22, 7.071], [9.085, 4.392, 14.221], [2.257, 0.732, 8.457], [5.736, 7.311, 10.58], [8.085, 9.488, 10.162], [7.51, 6.721, 7.725], [4.508, 1.939, 7.86], [8.569, 0.456, 6.336], [9.337, 8.75, 10.895], [0.045, 7.805, 11.313], [5.689, 4.797, 7.252], [5.916, 6.853, 12.132], [2.621, 10.382, 5.943], [6.006, 6.187, 8.024], [9.541, 4.578, 6.347], [8.461, 1.982, 6.852], [6.743, 8.529, 10.245], [5.989, 6.024, 9.616], [4.178, 7.612, 10.161], [9.264, 9.726, 7.126], [3.468, 2.063, 15.571], [2.607, 5.087, 12.695], [1.624, 3.633, 6.952], [10.497, 8.78, 17.944], [2.96, 7.86, 11.192], [5.227, 0.574, 5.691], [6.633, 0.831, 14.852], [0.638, 4.596, 6.088], [1.29, 4.474, 12.002], [5.017, 7.252, 7.303], [0.017, 4.26, 14.965], [5.002, 3.514, 13.237], [9.304, 4.631, 7.98], [4.519, 5.859, 5.154], [5.155, 7.275, 5.677], [0.322, 10.137, 7.171], [7.394, 0.218, 20.536], [5.467, 0.074, 12.662], [6.736, 7.377, 5.293], [3.073, 3.263, 16.565], [4.384, 8.617, 5.256], [4.37, 9.854, 7.802], [8.808, 3.06, 19.227], [9.815, 3.67, 10.437], [10.3, 4.828, 11.481], [8.979, 3.137, 5.83], [6.111, 2.711, 12.381], [10.008, 3.449, 8.865], [0.949, 10.009, 13.573], [8.355, 5.791, 14.872], [3.661, 2.868, 23.326], [3.817, 3.706, 18.579], [8.904, 1.458, 22.84], [3.663, 1.496, 24.8], [1.914, 3.986, 23.024], [1.202, 6.286, 19.341], [0.162, 2.872, 23.321], [3.735, 2.166, 21.263], [5.364, 6.584, 20.736], [4.631, 4.953, 19.992], [5.41, 1.458, 22.84], [3.659, 6.756, 24.771], [3.2, 5.534, 17.391], [9.822, 1.516, 16.411], [1.752, 0.004, 17.043], [1.916, 9.243, 23.012], [5.279, 9.962, 15.072], [9.252, 4.879, 12.677], [7.162, 4.317, 24.844], [4.412, 7.406, 15.178], [3.658, 4.314, 24.846], [0.165, 8.126, 23.292], [5.41, 5.464, 24.41], [8.91, 3.983, 23.029], [0.674, 3.678, 17.618], [3.667, 9.552, 24.83], [8.914, 0.202, 24.418], [3.464, 10.327, 18.058], [5.409, 3.984, 23.034], [0.164, 4.317, 24.839], [7.164, 8.123, 23.296], [1.946, 8.069, 20.085], [0.161, 6.756, 24.764], [5.407, 6.711, 22.818], [7.208, 5.59, 20.55], [8.82, 7.052, 20.734], [5.419, 9.241, 23.015], [1.914, 6.716, 22.814], [5.21, 9.216, 17.044], [3.877, 4.149, 12.282], [7.159, 1.498, 24.801], [0.166, 9.554, 24.83], [0.164, 1.497, 24.791], [1.662, 4.691, 15.986], [3.666, 8.124, 23.294], [7.159, 6.757, 24.772], [5.562, 1.348, 20.739], [3.099, 1.706, 18.764], [2.133, 3.681, 19.775], [5.596, 7.471, 18.917], [8.906, 6.713, 22.814], [7.168, 9.553, 24.835], [2.988, 8.27, 18.263], [2.284, 10.104, 19.997], [8.27, 3.012, 14.112], [1.913, 5.464, 24.402], [9.794, 5.25, 20.726], [7.159, 2.87, 23.327], [0.193, 2.602, 21.203], [4.345, 7.171, 17.18], [8.911, 5.464, 24.405], [10.442, 0.803, 19.422], [7.059, 8.044, 21.159], [5.417, 0.202, 24.419], [1.917, 1.46, 22.838], [9.001, 1.553, 20.572], [8.914, 9.241, 23.013], [1.917, 0.202, 24.416], [5.09, 10.268, 19.498], [1.938, 1.59, 20.476], [7.038, 3.974, 19.416], [3.418, 9.938, 14.483], [0.234, 4.487, 19.257], [0.318, 6.166, 16.782], [2.927, 1.022, 12.431], [10.257, 0.009, 17.234], [10.414, 8.604, 15.203], [3.65, 7.742, 21.105], [8.743, 0.078, 13.401], [5.531, 2.577, 19.177], [6.172, 6.68, 14.215], [1.479, 8.184, 10.615], [0.318, 8.832, 13.913], [7.452, 1.24, 12.963], [2.555, 5.126, 14.305], [6.627, 8.503, 14.253], [5.72, 4.777, 14.053], [8.028, 8.496, 16.403], [9.278, 7.209, 16.542], [5.911, 4.447, 17.71], [4.279, 0.943, 16.415], [4.463, 2.59, 14.421], [6.788, 5.386, 17.266], [2.092, 1.616, 14.821], [8.399, 7.822, 18.908], [3.479, 9.144, 11.973], [7.977, 0.019, 18.03], [8.065, 5.346, 17.771], [6.847, 9.236, 18.875], [0.074, 8.083, 21.098], [7.126, 2.72, 21.178]]}, "structure_after_r2SCAN": {"cell_angstrom": [10.5, 10.5, 30.0], "elements": "Si O Si Si Si O O Si O O Si O O O O O Si O Si O O O O Si O Si Si O O O O Si O O O Si Si Si O O O Si Si Si Si O Si O O O O O O Si O O Si O O O O O O O O O Si O O Si O O Hf Hf O O O O Hf O Hf O O O O O O O Hf O O O O Hf Hf O O O Hf Hf O O Hf Hf O O O Hf O O O O O O O Hf Hf O Hf O O O O O O O O Hf O Hf O Hf Hf O O Hf O Hf O Hf O Hf Hf O U O O U O O O O U O B U O O O O U O O O B O O O O O U O O", "tags": "00010100000110000111010101100011010000111011011010101100001101001110101121222121112211121121222212212221221122112221221111221112121121122122111111111111111111111111111111111", "positions_angstrom": [[4.517, 4.554, 6.145], [3.075, 4.313, 6.838], [4.161, 9.939, 6.162], [2.056, 0.386, 13.71], [8.043, 7.101, 6.228], [4.255, 0.554, 10.208], [4.951, 3.144, 5.489], [3.866, 0.668, 8.643], [1.1, 3.578, 8.505], [8.564, 9.489, 8.594], [5.426, 1.963, 6.506], [10.194, 6.298, 10.737], [0.074, 7.854, 12.888], [9.339, 2.092, 8.233], [1.422, 2.11, 6.398], [8.844, 5.83, 5.631], [1.598, 0.598, 6.978], [5.997, 6.37, 16.343], [3.947, 0.106, 11.734], [7.643, 0.385, 10.879], [9.036, 8.365, 6.29], [2.689, 6.58, 12.034], [6.899, 2.22, 7.071], [8.908, 4.436, 14.138], [2.257, 0.732, 8.457], [5.594, 7.373, 10.479], [7.986, 9.494, 10.123], [7.51, 6.721, 7.725], [4.508, 1.939, 7.86], [8.569, 0.456, 6.336], [9.176, 8.73, 10.925], [-0.064, 7.818, 11.248], [5.689, 4.797, 7.252], [5.718, 6.948, 12.052], [2.621, 10.382, 5.943], [6.006, 6.187, 8.024], [9.541, 4.578, 6.347], [8.461, 1.982, 6.852], [6.611, 8.579, 10.156], [5.932, 6.045, 9.615], [4.038, 7.632, 10.036], [9.264, 9.726, 7.126], [3.299, 2.108, 15.428], [2.453, 5.109, 12.627], [1.624, 3.633, 6.952], [10.265, 8.768, 17.794], [2.826, 7.868, 11.08], [5.227, 0.574, 5.691], [6.516, 0.792, 14.799], [0.638, 4.596, 6.088], [1.109, 4.467, 12.032], [5.017, 7.252, 7.303], [-0.16, 4.311, 14.874], [4.865, 3.552, 13.12], [9.304, 4.631, 7.98], [4.519, 5.859, 5.154], [5.155, 7.275, 5.677], [0.322, 10.137, 7.171], [7.167, 0.249, 20.317], [5.236, 0.126, 12.726], [6.736, 7.377, 5.293], [2.899, 3.295, 16.434], [4.384, 8.617, 5.256], [4.37, 9.854, 7.802], [8.566, 3.125, 19.107], [9.736, 3.66, 10.426], [10.157, 4.851, 11.444], [8.979, 3.137, 5.83], [5.964, 2.74, 12.273], [10.008, 3.449, 8.865], [0.693, 10.058, 13.564], [8.167, 5.824, 14.81], [3.415, 2.893, 23.18], [3.641, 3.701, 18.42], [8.658, 1.482, 22.694], [3.417, 1.521, 24.654], [1.668, 4.011, 22.877], [1.013, 6.311, 19.24], [-0.084, 2.896, 23.175], [3.502, 2.202, 21.107], [5.142, 6.599, 20.597], [4.54, 4.927, 19.818], [5.164, 1.482, 22.694], [3.413, 6.781, 24.625], [3.013, 5.593, 17.244], [9.661, 1.589, 16.346], [1.52, 0.055, 16.917], [1.67, 9.268, 22.866], [5.068, 9.98, 14.919], [9.063, 4.95, 12.602], [6.916, 4.341, 24.698], [4.308, 7.564, 15.006], [3.412, 4.339, 24.7], [-0.081, 8.151, 23.146], [5.164, 5.489, 24.263], [8.664, 4.008, 22.883], [0.532, 3.695, 17.537], [3.421, 9.577, 24.684], [8.668, 0.226, 24.271], [3.242, 10.365, 17.906], [5.163, 4.009, 22.888], [-0.082, 4.341, 24.692], [6.918, 8.148, 23.15], [1.715, 8.099, 19.942], [-0.085, 6.781, 24.618], [5.161, 6.736, 22.672], [7.0, 5.629, 20.436], [8.593, 7.078, 20.6], [5.173, 9.266, 22.868], [1.668, 6.741, 22.667], [5.017, 9.27, 16.954], [3.699, 4.154, 12.199], [6.913, 1.523, 24.655], [-0.08, 9.578, 24.684], [-0.082, 1.522, 24.645], [1.485, 4.727, 15.886], [3.42, 8.148, 23.147], [6.913, 6.781, 24.626], [5.315, 1.364, 20.602], [2.862, 1.734, 18.629], [1.976, 3.776, 19.66], [5.365, 7.459, 18.756], [8.66, 6.737, 22.668], [6.922, 9.578, 24.689], [2.764, 8.319, 18.122], [2.03, 10.143, 19.879], [8.092, 3.06, 14.036], [1.667, 5.489, 24.256], [9.582, 5.287, 20.577], [6.913, 2.895, 23.181], [-0.024, 2.655, 21.015], [4.128, 7.233, 17.029], [8.665, 5.489, 24.258], [10.142, 0.812, 19.251], [6.804, 8.095, 20.983], [5.171, 0.227, 24.272], [1.671, 1.484, 22.692], [8.759, 1.615, 20.426], [8.668, 9.266, 22.866], [1.671, 0.227, 24.27], [4.829, 10.251, 19.412], [1.729, 1.599, 20.346], [6.772, 4.019, 19.288], [3.161, 9.96, 14.42], [0.075, 4.482, 19.179], [0.128, 6.178, 16.739], [2.687, 0.972, 12.317], [10.018, 0.031, 17.096], [10.126, 8.58, 15.1], [3.423, 7.749, 20.943], [8.612, 0.135, 13.374], [5.31, 2.544, 19.024], [6.029, 6.749, 14.089], [1.346, 8.253, 10.534], [0.12, 8.84, 13.841], [7.301, 1.266, 12.927], [2.421, 5.206, 14.241], [6.502, 8.562, 14.085], [5.564, 4.848, 13.902], [7.753, 8.373, 16.28], [9.087, 7.197, 16.486], [5.706, 4.361, 17.508], [4.086, 0.975, 16.275], [4.328, 2.631, 14.313], [6.536, 5.355, 17.094], [1.913, 1.704, 14.677], [8.17, 7.836, 18.774], [3.395, 9.099, 11.918], [7.717, -0.049, 17.818], [7.798, 5.387, 17.637], [6.596, 9.251, 18.768], [-0.163, 8.11, 20.958], [6.877, 2.735, 21.032]]}, "run_times": ["melt and quench of 2 cells with the learned potential PET-MAD, 64 runs (173 atoms): 2,401 to 6,276 s each on 4 vCPUs (AMD EPYC, Intel Xeon).", "r²SCAN relaxation, 126 runs (173 atoms): 574 to 7,458 s each on 16 vCPUs (AMD EPYC, Intel Xeon).", "HSE06 single point, 4 runs (173 atoms): 693 to 2,666 s each on 16 vCPUs (AMD EPYC, Intel Xeon)."]}